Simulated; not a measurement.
{"what": "The passage of one Pb atom through monolayer 1H-MoS₂ with a vacancy of one Mo and three of its S neighbours (cut from the upper face).", "series": ["Metals through monolayer 1H-MoS₂ with a vacancy of one Mo and three of its S neighbours (cut from the upper face) (the metal changes)", "Pb through openings in monolayer 1H-MoS₂ (the opening changes)"], "method": "Plane-wave PAW DFT in our DFT code, with a smooth cutoff about 450 eV, Gaussian smearing of 0.01 eV, a dipole correction and a search for lower electronic states at each minimum and top. Structures, and every value that names no other method, are from r²SCAN+rVV10 on Γ alone, at its own lattice constant. The values of HSE06+rVV10, rev-vdW-DF2, RPBE are single points at those structures, and not their own minima or saddles. HSE06's rVV10 has our DFT code's own fitted damping. RPBE has no dispersion. Each value under energies includes the change that r²SCAN+rVV10 gave on a Γ-centred 3×3 k-mesh. The periodic cell is neutral, with one guest, and the sheet free-standing, with no substrate, metal film or field. Energies are static, with no zero-point or thermal terms, and with collinear spin and no spin–orbit coupling.", "search": "The learned potential PET-MAD-S 1.6 proposed the structures: it dropped the atom on up to ten spots of each face (or of one, where they're alike) and put it at 16 random places in the sheet, all within 2.4 Å of the defect's middle, and relaxed 8 ways through, of which 1 had its minima relaxed in DFT. The minima and tops given here were then relaxed in r²SCAN+rVV10, with every atom free and the cell fixed, the tops by a climbing elastic band. The atom was also dropped into the widest channel in r²SCAN+rVV10 itself. The path is the lowest over all those hops, which may be joined through copies by symmetry. Hops that looked far lower than the highest weren't climbed. No path was tried on which the atom stays behind in place of one of the sheet's, so a lower route may exist.", "lab_check": "The barriers are unchecked, as we found no measured one for a metal's passage through a known opening. Against related measurements, mostly on supported sheets or bulk crystals, r²SCAN+rVV10 missed two of our marks. Taking a top under the free atom's energy plus 0.3 eV as passable, it gave 4 of 5 reported outcomes (3 of them inferred with DFT's help), but not the only one that was blocked, Au at bilayer silica. For K on graphene it gave a binding 46% (0.46 eV) stronger, and a height just over 7% lower, than those on graphite, against marks of 25% and 7%. It met our marks on 6 bond lengths in graphene's holes (1.2% off on average; 4 are EXAFS fits of N-doped carbon powders) and on adatoms' sites and magnetism (5 of 6 right, but not Co's site).", "known_errors": "The search can miss a lower path or minimum. A second one, with other random starts and twice the effort, moved 5 of 58 random cases' barriers by over 0.1 eV: one down by 0.4 eV (53%), and four up by 8 to 14%. Another learned potential led DFT to a barrier over 0.1 eV lower in 2 of 27 (by 4 to 5%), and to such a deeper minimum in 1 of 28 (by 7% of its binding). Cells about twice as large moved 10 barriers by 0.05 eV on average (1.5% of their mean, but 45% of the smallest), and their binding energies by up to 7%, though the cases that depend most on the k-mesh weren't among them. In 4 cases VASP, on the same structures, differed by up to 0.02 eV in the barrier (at most 8%) and up to 0.13 eV in the binding energy (29% of that one).", "definitions": "A minimum counts if the guest has pulled none of the sheet's atoms from its place and lies within 3.2 Å of the defect's axis, or else only where no other was found. A landing is the lowest such one that an atom dropped from that side relaxed into, which can lie within the sheet, or at which the proposed paths stopped at over 2.1 Å from the middle on that side, if the way from there has the same top. A barrier is the path's top over that landing, so it leaves out the energy to get away again afterwards. The binding energy is the free atom's and the empty sheet's, less that of the deepest minimum that counts, which needn't lie on the path. A height is over the sheet's middle plane, as that lies about the atom. The solid metal is fcc Pb.", "empty_sheet": {"cell": "Mo26S51", "unstrained_lattice_constant_A": 3.172, "faces_are_alike": false, "widest_straight_channel_radius_to_the_nuclei_A": 1.73, "cell_moment_muB": {"r²SCAN+rVV10": 0.0, "HSE06+rVV10": 0.0, "rev-vdW-DF2": 0.0, "RPBE": 0.0}, "highest_filled_and_lowest_empty_level_from_the_upper_vacuum_eV": {"r²SCAN+rVV10": [-5.88, -4.88], "HSE06+rVV10": [-6.18, -4.74]}, "about": "This is the lowest form that was found from starts near the plain cut. One whose atoms have hopped to other sites could be lower.", "largest_move_as_the_opening_relaxed_A": 2.43, "rebuilt": "Its lowest form that was found, which is used here, has moved one S from a height of -1.6 to 0.8 Å."}, "free_atom_moment_muB": {"r²SCAN+rVV10": 2.0, "HSE06+rVV10": 2.0, "rev-vdW-DF2": 2.0, "RPBE": 2.0}, "outcome": "In r²SCAN+rVV10 the opening holds the atom 2.2 eV more tightly than the perfect sheet does, so getting away costs more than passing.", "energies": {"barrier_from_above_eV": {"r²SCAN+rVV10": 1.61, "HSE06+rVV10": 1.41, "rev-vdW-DF2": 1.55, "RPBE": 1.63}, "barrier_from_below_eV": {"r²SCAN+rVV10": 1.77, "HSE06+rVV10": 1.56, "rev-vdW-DF2": 1.7, "RPBE": 1.78}, "binding_energy_eV": {"r²SCAN+rVV10": 3.3, "HSE06+rVV10": 3.41, "rev-vdW-DF2": 3.35, "RPBE": 2.55}, "top_over_the_free_atom_eV": {"r²SCAN+rVV10": -1.53, "HSE06+rVV10": -1.86, "rev-vdW-DF2": -1.64, "RPBE": -0.77}, "deepest_minimum_over_the_solid_metal_eV": {"r²SCAN+rVV10": -0.2}, "top_over_the_solid_metal_eV": {"r²SCAN+rVV10": 1.57}, "deepest_minimum_over_an_adatom_on_the_perfect_sheet_eV": {"r²SCAN+rVV10": -2.19, "HSE06+rVV10": -2.31, "rev-vdW-DF2": -2.18, "RPBE": -1.95}, "top_over_an_adatom_on_the_perfect_sheet_eV": {"r²SCAN+rVV10": -0.41, "HSE06+rVV10": -0.75, "rev-vdW-DF2": -0.48, "RPBE": -0.18}}, "rates": {"about": "log₁₀ of the passages a second of an atom at the upper landing, by Arrhenius's law with an assumed, and not calculated, attempt frequency of 10¹³ per second. It leaves out getting away on the far side, and the atom's leaving by easier ways.", "at_100_C": {"r²SCAN+rVV10": -8.7, "HSE06+rVV10": -6.0, "rev-vdW-DF2": -7.9, "RPBE": -9.0, "spread_in_decades": 3.0}, "at_400_C": {"r²SCAN+rVV10": 0.9, "HSE06+rVV10": 2.4, "rev-vdW-DF2": 1.4, "RPBE": 0.8, "spread_in_decades": 1.6}}, "landing_from_above": {"height_A": 2.43, "nearest_neighbours_A": {"S": [2.95, 3.01], "Mo": [3.02, 3.15]}, "guest_hirshfeld_moment_muB": 0.0, "guest_bader_charge_e": 0.74, "largest_move_of_a_sheet_atom_A": 0.6, "cell_moment_muB": {"r²SCAN+rVV10": 0.0, "HSE06+rVV10": 0.0, "rev-vdW-DF2": 0.0, "RPBE": 0.0}, "highest_filled_and_lowest_empty_level_from_the_upper_vacuum_eV": {"r²SCAN+rVV10": [-5.22, -4.82], "HSE06+rVV10": [-5.46, -4.7]}}, "landing_from_below": {"nearest_neighbours_A": {"S": [2.82, 2.82], "Mo": [3.2, 3.2]}, "guest_hirshfeld_moment_muB": 0.0, "guest_bader_charge_e": 0.73, "largest_move_of_a_sheet_atom_A": 0.58, "cell_moment_muB": {"r²SCAN+rVV10": 0.0, "HSE06+rVV10": 0.0, "rev-vdW-DF2": 0.0, "RPBE": 0.0}, "highest_filled_and_lowest_empty_level_from_the_upper_vacuum_eV": {"r²SCAN+rVV10": [-5.6, -5.06], "HSE06+rVV10": [-5.82, -4.97]}}, "top_of_the_path": {"height_A": -0.79, "nearest_neighbours_A": {"S": [2.52, 2.56], "Mo": [2.79, 2.9]}, "guest_hirshfeld_moment_muB": 0.0, "guest_bader_charge_e": 0.57, "largest_move_of_a_sheet_atom_A": 1.21, "cell_moment_muB": {"r²SCAN+rVV10": 0.0, "HSE06+rVV10": 0.0, "rev-vdW-DF2": 0.0, "RPBE": 0.0}, "highest_filled_and_lowest_empty_level_from_the_upper_vacuum_eV": {"r²SCAN+rVV10": [-5.82, -5.28], "HSE06+rVV10": [-6.16, -5.14]}, "energy_of_bending_the_sheet_alone_eV": 2.67}, "path": {"about": "From above to below, in r²SCAN+rVV10, without the finer mesh. Energies count from the landing from above, and the images' include the smearing's entropy.", "steps": [{"minimum_eV": 0.0, "height_A": 2.43, "nearest_neighbours_A": {"S": [2.95, 3.01], "Mo": [3.02, 3.15]}}, {"hop": "climbed", "top_eV": 1.61, "images_height_A": [2.43, 2.02, 1.43, 0.75, 0.12, -0.79, -1.75, -2.62, -2.79], "images_eV": [0.0, 0.3, 0.83, 0.98, 1.29, 1.61, 1.24, 0.12, -0.18], "images_cell_moment_muB": [0, 0, 0, 0, 0, 0, 0, 0, 0]}, {"minimum_eV": -0.18, "nearest_neighbours_A": {"S": [2.82, 2.82], "Mo": [3.2, 3.2]}}], "crosses_this_far_from_the_axis_A": 0.4}, "structures": {"about": "Cartesian positions in Å, from r²SCAN+rVV10, of the guest and of 24 of the sheet's atoms about its way.", "cell": [[14.276, 8.242, 0.0], [-14.276, 8.242, 0.0], [0.0, 0.0, 17.0]], "empty": ["Mo 3.17 0.05 -0.02", "S 4.70 -0.86 1.54", "S 4.72 -0.91 -1.57", "S -3.02 1.74 1.44", "S -3.20 1.85 -1.69", "S 1.18 -0.68 0.83", "Mo -1.60 2.76 -0.19", "S 0.07 1.60 -1.20", "S -1.56 4.50 1.46", "Mo 1.65 2.79 -0.08", "S 3.13 1.86 1.53", "S 3.20 1.80 -1.61", "Mo -1.59 -2.82 -0.08", "S -0.04 -3.64 1.53", "S 0.04 -3.67 -1.61", "Mo 1.54 -2.77 -0.02", "S 3.09 -3.64 1.54", "S 3.15 -3.63 -1.57", "S -3.16 -3.64 1.51", "S -3.14 -3.70 -1.62", "S -4.68 -0.89 1.46", "S -4.79 -0.90 -1.66", "Mo -3.19 0.00 -0.19", "S -1.35 -0.86 -1.20"], "landing_from_above": ["Pb -1.49 -1.00 2.27", "Mo 3.12 0.06 0.03", "S 4.69 -0.86 1.56", "S 4.68 -0.91 -1.53", "S -2.97 1.68 1.44", "S -3.15 1.83 -1.68", "S 1.16 -0.73 1.01", "Mo -1.55 2.76 -0.16", "S 0.05 1.44 -1.02", "S -1.55 4.51 1.48", "Mo 1.64 2.76 -0.05", "S 3.13 1.87 1.58", "S 3.17 1.79 -1.59", "Mo -1.62 -2.72 -0.21", "S -0.08 -3.54 1.48", "S 0.09 -3.61 -1.63", "Mo 1.61 -2.72 0.00", "S 3.11 -3.65 1.56", "S 3.19 -3.61 -1.58", "S -3.16 -3.59 1.45", "S -3.19 -3.72 -1.67", "S -4.66 -0.93 1.43", "S -4.80 -0.91 -1.68", "Mo -3.14 -0.06 -0.23", "S -1.58 -0.98 -1.74"], "landing_from_below": ["Pb 1.21 -0.71 -2.47", "Mo 3.10 0.00 0.02", "S 4.71 -0.87 1.54", "S 4.68 -0.92 -1.56", "S -3.04 1.75 1.44", "S -3.20 1.85 -1.72", "S 1.35 -0.78 1.37", "Mo -1.60 2.71 -0.19", "S 0.12 1.59 -1.25", "S -1.55 4.48 1.44", "Mo 1.63 2.80 -0.08", "S 3.10 1.86 1.54", "S 3.16 1.76 -1.60", "Mo -1.61 -2.81 -0.08", "S -0.06 -3.62 1.53", "S 0.05 -3.62 -1.60", "Mo 1.55 -2.68 0.02", "S 3.11 -3.64 1.54", "S 3.14 -3.60 -1.56", "S -3.18 -3.64 1.51", "S -3.15 -3.71 -1.63", "S -4.65 -0.90 1.44", "S -4.76 -0.89 -1.66", "Mo -3.15 0.03 -0.18", "S -1.32 -0.89 -1.25"], "top_of_the_path": ["Pb 0.09 -0.52 -0.82", "Mo 3.21 0.01 0.10", "S 4.78 -0.86 1.63", "S 4.72 -0.93 -1.50", "S -2.98 1.65 1.35", "S -3.21 1.86 -1.73", "S 1.54 -0.77 1.56", "Mo -1.58 2.76 -0.20", "S 0.08 1.88 -1.58", "S -1.54 4.47 1.48", "Mo 1.63 2.80 -0.06", "S 3.13 1.90 1.58", "S 3.20 1.75 -1.54", "Mo -1.67 -2.75 -0.29", "S -0.14 -3.55 1.44", "S 0.09 -3.68 -1.64", "Mo 1.59 -2.72 0.03", "S 3.10 -3.63 1.61", "S 3.17 -3.60 -1.52", "S -3.15 -3.56 1.40", "S -3.22 -3.76 -1.73", "S -4.61 -0.92 1.37", "S -4.88 -0.92 -1.73", "Mo -3.17 -0.08 -0.34", "S -1.97 -1.12 -2.20"]}, "run_times": ["relaxation with r²SCAN+rVV10 in our DFT code (3 atoms): 6 s on 8 vCPUs (AMD EPYC).", "starting structures, relaxed by the learned potential PET-MAD-S 1.6 (77 atoms): 66 s on 4 vCPUs (AMD EPYC).", "r²SCAN+rVV10 relaxations in our DFT code, with searches for lower electronic states, 30 runs (77 to 78 atoms): 94 to 1,070 s each on 16 vCPUs (AMD EPYC, Intel Xeon).", "a search for resting places and paths, by the learned potential PET-MAD-S 1.6 (78 atoms): 789 s on 8 vCPUs (AMD EPYC).", "r²SCAN+rVV10 climbing elastic band in our DFT code, with a search for lower electronic states at its top (78 atoms): 366 s on 16 vCPUs (AMD EPYC).", "single points in our DFT code, with searches for lower electronic states, by r²SCAN+rVV10, rev-vdW-DF2, RPBE, 5 runs (1 to 78 atoms): 247 to 1,881 s each on 16 vCPUs (AMD EPYC, Intel Xeon).", "HSE06+rVV10 single point in our DFT code, started from r²SCAN+rVV10's, with searches for lower electronic states, 3 runs (78 atoms): 83 to 99 s each on one H100.", "single points in our DFT code, with searches for lower electronic states, by r²SCAN+rVV10 (77 atoms): 812 s on 16 vCPUs (Intel Xeon).", "HSE06+rVV10 single point in our DFT code, started from r²SCAN+rVV10's, with searches for lower electronic states, 2 runs (1 to 77 atoms): 20 to 110 s each on one H200.", "r²SCAN+rVV10 relaxation of the solid metal in our DFT code (1 atoms): 16 s on 8 vCPUs (AMD EPYC)."]}